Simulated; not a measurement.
{"what": "The least recoil energy that knocks Mo off a surface, as in sputtering and in the ion step of plasma atomic layer etching", "surface": "Mo(110), with half a layer of O in threefold hollows (2×1)", "kick": "It's given to the Mo atom, along the outward normal.", "series": "Other records change the material, its ending, the modifier, its coverage, the kicked atoms or the angle.", "method": "Born–Oppenheimer molecular dynamics in plane-wave PAW DFT, with r²SCAN in VASP, a cutoff of 400 eV and no dipole correction. It has a shifted 2×2 mesh, Gaussian smearing of 0.2 eV, whose free energy it follows, and the PAW files Mo and O.", "search": "The kicked atoms are given one common velocity, and the rest start still, at 0 K. Velocity Verlet moves them on VASP's forces, with no thermostat and a time step that keeps each move under about 0.1 Å. As bonds stretch, the electrons are solved again from spin-polarised starts, and a lower state is taken. A trial near the threshold then goes back to about where that state became the lower. The energy that it still gains is added to the outward motion of the kicked atoms and their ligands. A trial ends once the leading atom has turned back, or has come clear, with whatever it carries, by 2.5 Å more than the covalent radii's sum and at least 4 Å, or by 0.8 Å less once it's over the whole slab and pulled by under 0.2 eV/Å. One that does neither in 1.6 ps or 700 steps, or that nears the slab's next image, counts as not leaving. One that is clear counts as leaving if it has energy to spare. That is its kinetic energy along the normal, less the binding that remains and the numerical drift of the total energy, of which a hot molecule, or one with atoms that weren't kicked, is charged only its rise's share. The binding comes from the slab and the fragment calculated apart, each neutral and as it stands. Kicks are tried until one that takes it off and one that doesn't lie within 6%. That assumes that a stronger kick never does less, which can fail where the atom runs into others or can take them with it. Where that seemed likely, a weaker kick was tried too.", "limits": "This is one site and one direction, and counts only the first flight. What leaves is taken to be neutral, and the electrons stay in their lowest state that was found. Their total spin is free to change, which a real flight may be too quick for, and would then cost more. There are no vibrations, which would spread the threshold, and no spin–orbit coupling, which would lower it for a heavy open-shell atom. It isn't the ion energy at which sputtering begins, since an ion passes on only part of its energy, and that has to be turned outwards.", "check_against_measurements": "Three thresholds in r²SCAN were checked against electron-beam damage. A threshold's largest part is the energy to free an atom, which was checked by 24 elements' cohesive energies, without zero-point or spin–orbit terms. In r²SCAN those are a mean of 0.36 eV (6%) off, and the differences between elements 0.51 eV (25%), of which 94% have the right sign. The three thresholds meet the marks that were set beforehand, but those differences miss theirs, of 20%, so a comparison between elemental solids is rough. Mo's own cohesive energy is 5.70 eV, 16.5% under the measured one (Kittel, 2005). Its bonds to other elements weren't checked.", "slab": "Mo₆₄O₈, over 112 Å². The slab was cut from the bulk crystal, with 4 atomic layers. The lowest 2 are held at the bulk's places. The pattern of O is borrowed from W(110). Its lattice is r²SCAN+rVV10's, from our DFT code. Its free atoms were relaxed in r²SCAN in VASP, to a largest force of 0.04 eV/Å.", "threshold_in_r²SCAN": {"eV": 9.0, "between_eV": [8.764, 9.246], "found": "as the middle of those two kicks, to within 2.7%", "the_Mo_leaves_just_above_it_as": "Mo", "ratio_to_the_frozen_removal_energy": 1.17}, "the_kicked_atoms": {"about": "In r²SCAN, before the kick. Bonds are judged by distance, up to 1.25 times the covalent radii's sum, but none is counted between a compound's cations, and only one for an H on a non-metal. Bader's charges scatter by about 0.1 e between like atoms.", "kicked_mass_Da": 96.0, "depth_of_the_Mo_under_the_highest_atom_Å": 1.2, "bonds_to_the_rest_Å": {"Mo–Mo": [2.57, 2.67, 2.7, 2.72, 2.72, 2.89, 3.04, 3.15, 3.16, 3.19], "Mo–O": [2.03]}, "in_the_way": "Going straight, a kicked Mo would pass 1.64 Å from O 64. They're 2.03 Å apart at rest, and their covalent radii sum to 2.20. So it probably has to squeeze past, and the threshold may not be a measure of its bonds alone.", "Bader_charges_e": {"the_kicked_Mo": 0.34, "mean_of_the_atoms_that_hold_it": {"Mo": 0.31, "O": -0.99}}}, "frozen_removal_energy": {"about": "The energy to take the kicked atoms far away with every atom frozen, theirs and the slab's, as single points on the r²SCAN structure. The slab and the free atoms are each neutral, and each the lowest that a few starting spins led to. The other methods start from r²SCAN's electronic states, and only rVV10 has long-range dispersion. Nothing relaxes, so it's more than a desorption energy.", "eV": {"r²SCAN": 7.7, "r²SCAN+rVV10": 8.11, "PBEsol": 9.35, "RPBE": 7.25}, "the_methods": "agree that it costs energy", "spread_eV": 2.1, "spread_%_of_r²SCAN's": 27.3, "moments_in_r²SCAN_μB": {"free Mo": 6, "the slab that is left": 0.16}}, "trials_in_r²SCAN": [{"kick_eV": 8.764, "outcome": "the Mo turned back", "after_fs": 259, "steps_calculated": 93, "highest_rise_Å": 3.98, "gained_by_changes_of_spin_state_eV": 0.07, "drift_of_the_total_energy_%_of_the_kick": 0.2}, {"kick_eV": 9.246, "outcome": "Mo leaves", "after_fs": 266, "steps_calculated": 97, "highest_rise_Å": 5.07, "kinetic_energy_along_the_normal_eV": 0.36, "binding_that_remains_eV": 0.14, "spare_eV": 0.21, "gained_by_changes_of_spin_state_eV": 0.03, "drift_of_the_total_energy_%_of_the_kick": 0.1}, {"kick_eV": 11.07, "outcome": "Mo leaves", "after_fs": 159, "steps_calculated": 60, "highest_rise_Å": 4.94, "kinetic_energy_along_the_normal_eV": 2.62, "binding_that_remains_eV": 0.16, "spare_eV": 2.45, "gained_by_changes_of_spin_state_eV": 0.36, "drift_of_the_total_energy_%_of_the_kick": 0.1}], "the_slowest_flight_that_left": {"about": "In r²SCAN, after the kick of 9.246 eV. The rise, the kinetic energy and the pull are along the normal, for the centre of mass of the kicked atoms with any ligands that hung on them, less any that have broken away. Their moment is that within the PAW spheres, which hold only part of it.", "columns": ["fs", "rise_Å", "kinetic_energy_eV", "the_cell's_potential_energy_eV", "pull_back_eV_per_Å", "moment_μB"], "rows": [[13.78, 0.58, 7.69, 1.29, 4.17, 0.0], [25.75, 1.02, 6.16, 2.29, 2.47, 1.85], [41.68, 1.55, 5.03, 3.85, 1.99, 3.19], [59.28, 2.08, 4.03, 4.71, 1.82, 3.92], [77.28, 2.57, 3.2, 5.57, 1.72, 4.13], [98.28, 3.06, 2.23, 6.47, 2.23, 4.08], [122.28, 3.5, 1.27, 7.18, 1.76, 4.29], [161.28, 4.04, 0.75, 7.52, 0.67, 4.48], [206.28, 4.53, 0.49, 7.78, 0.27, 4.53], [260.28, 5.02, 0.37, 7.54, 0.16, 4.54]], "hardest_pull_eV_per_Å": 4.17, "at_a_rise_of_Å": 0.58, "as_Mo_comes_clear": {"angle_from_the_normal_deg": 44, "kinetic_energy_of_its_sideways_motion_eV": 0.34, "kinetic_energy_of_the_slab_eV": 0.89, "largest_move_of_an_atom_of_the_slab_Å": 0.47}}, "least_energy_of_a_particle_that_could_give_the_kick": {"about": "By the kinematics of one elastic head-on collision, from the r²SCAN threshold. They hold only for one direct hit from behind the atom, as by an electron that has crossed a thin foil, and aren't thresholds for a plasma's ions.", "an_ion_eV": {"He": 58.6, "Ne": 15.7, "Ar": 10.8, "Kr": 9.05, "Xe": 9.23}, "an_electron_keV": 304.0}, "tests_of_the_method": {"The frozen removal energy in r²SCAN on a Γ-centred 3×3 mesh": {"eV": 7.84, "difference_eV": 0.15, "difference_%": 1.9}}, "structure": {"about": "In Å, with atoms counted from 0.", "cell": [[10.891, 0.0, 0.0], [-3.63, 10.268, 0.0], [0.0, 0.0, 21.8]], "symbols": ["Mo", "Mo", "Mo", "Mo", "Mo", "Mo", "Mo", "Mo", "Mo", "Mo", "Mo", "Mo", "Mo", "Mo", "Mo", "Mo", "Mo", "Mo", "Mo", "Mo", "Mo", "Mo", "Mo", "Mo", "Mo", "Mo", "Mo", "Mo", "Mo", "Mo", "Mo", "Mo", "Mo", "Mo", "Mo", "Mo", "Mo", "Mo", "Mo", "Mo", "Mo", "Mo", "Mo", "Mo", "Mo", "Mo", "Mo", "Mo", "Mo", "Mo", "Mo", "Mo", "Mo", "Mo", "Mo", "Mo", "Mo", "Mo", "Mo", "Mo", "Mo", "Mo", "Mo", "Mo", "O", "O", "O", "O", "O", "O", "O", "O"], "positions": [[0.908, 1.284, 2.0], [0.0, 3.851, 2.0], [-0.908, 6.418, 2.0], [-1.815, 8.985, 2.0], [3.63, 1.284, 2.0], [2.723, 3.851, 2.0], [1.815, 6.418, 2.0], [0.908, 8.985, 2.0], [6.353, 1.284, 2.0], [5.446, 3.851, 2.0], [4.538, 6.418, 2.0], [3.63, 8.985, 2.0], [9.076, 1.284, 2.0], [8.168, 3.851, 2.0], [7.261, 6.418, 2.0], [6.353, 8.985, 2.0], [1.815, 2.567, 4.223], [0.908, 5.134, 4.223], [0.0, 7.701, 4.223], [2.723, 0.0, 4.223], [4.538, 2.567, 4.223], [3.63, 5.134, 4.223], [2.723, 7.701, 4.223], [5.446, 0.0, 4.223], [7.261, 2.567, 4.223], [6.353, 5.134, 4.223], [5.446, 7.701, 4.223], [8.168, 0.0, 4.223], [-0.908, 2.567, 4.223], [-1.815, 5.134, 4.223], [-2.723, 7.701, 4.223], [0.0, 0.0, 4.223], [2.706, 3.873, 6.431], [1.796, 6.438, 6.433], [0.89, 9.007, 6.431], [3.611, 1.304, 6.433], [5.442, 3.86, 6.492], [4.536, 6.428, 6.492], [3.627, 8.994, 6.492], [6.351, 1.294, 6.492], [8.151, 3.873, 6.431], [7.242, 6.438, 6.433], [6.336, 9.007, 6.431], [9.057, 1.304, 6.433], [-0.004, 3.86, 6.492], [-0.91, 6.428, 6.492], [-1.819, 8.994, 6.492], [0.906, 1.294, 6.492], [3.508, 5.215, 8.633], [2.6, 7.783, 8.634], [5.323, 0.081, 8.633], [4.415, 2.649, 8.634], [6.392, 5.093, 8.713], [5.485, 7.661, 8.714], [4.577, 10.227, 8.713], [7.3, 2.527, 8.714], [8.954, 5.215, 8.634], [8.046, 7.784, 8.634], [10.769, 0.081, 8.634], [9.861, 2.649, 8.634], [0.947, 5.093, 8.713], [0.04, 7.661, 8.714], [-0.868, 10.228, 8.713], [1.855, 2.527, 8.714], [4.927, 6.048, 9.83], [4.019, 8.615, 9.831], [6.742, 0.914, 9.83], [5.834, 3.48, 9.831], [-0.519, 6.048, 9.83], [-1.426, 8.615, 9.83], [1.296, 0.914, 9.83], [0.389, 3.48, 9.831]], "held_atoms": [0, 1, 2, 3, 4, 5, 6, 7, 8, 9, 10, 11, 12, 13, 14, 15, 16, 17, 18, 19, 20, 21, 22, 23, 24, 25, 26, 27, 28, 29, 30, 31], "kicked_atoms": [48], "direction_of_the_kick": [0, 0, 1], "moves_of_over_0.2_Å_by_the_end_of_the_trial_at_9.246_eV": {"Mo 48": [1.12, 0.43, 5.07], "Mo 60": [-0.19, -0.14, -0.18], "O 64": [0.33, 0.32, 0.09], "O 67": [-0.29, 0.12, -0.07]}}, "run_times": ["r²SCAN relaxation in VASP (72 atoms): 2,004 s on 32 vCPUs (AMD EPYC).", "single point in VASP (r²SCAN), 6 runs (71 to 72 atoms): 254 to 681 s each on 32 vCPUs (AMD EPYC, Intel Xeon).", "single points of a free atom or molecule in VASP, in several spin states (r²SCAN) (1 atoms): 260 s on 16 vCPUs (AMD EPYC).", "a leg of a r²SCAN trajectory in VASP, 10 runs (72 atoms): 2,462 to 6,545 s each on 32 vCPUs (AMD EPYC, Intel Xeon).", "single points in VASP (r²SCAN, r²SCAN+rVV10, PBEsol, RPBE), 2 runs (71 to 72 atoms): 462 to 465 s each on 32 vCPUs (AMD EPYC).", "single points of a free atom or molecule in VASP, in several spin states (r²SCAN, r²SCAN+rVV10, PBEsol, RPBE) (1 atoms): 277 s on 16 vCPUs (AMD EPYC).", "r²SCAN single point in VASP, with Bader's charges by critic2 (72 atoms): 345 s on 32 vCPUs (Intel Xeon)."]}